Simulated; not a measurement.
{"formula": "Cd2GeSiP4", "space_group": "I-4", "property": "Pockels effect", "method": {"name": "r²SCAN perturbation theory for χ⁽²⁾, the Raman tensors, the Born charges and the vibrations at Γ, in a clamped cell at 0 K and at low optical frequency", "program": "The DFT code, with our own scripts for combining those by Veithen, Gonze and Ghosez's formula", "known_error": "In our tests on ten bulk crystals with gaps over 1.5 eV in r²SCAN, a main entry was typically 16% from the measured one and 0.6 to 1.3 times it, but three or four times off against films of AlN and GaN, and other entries were rougher."}, "notes": ["r is in Voigt's notation, with x, y and z along a, b and c. Symmetry gives the entries that aren't listed, and all change sign in the inverted crystal.", "Each largest value is over all polarisations of the light and directions of the field. The field's sense, which isn't given, is the one that makes r positive, and its parts' signs follow that.", "A field E changes the refractive index n by −n³rE/2.", "The remaining notes are on the crystal's structure and ground state.", "The gap in r²SCAN is typically 20 to 30% too narrow, by our tests."], "caution": "Some of these results are doubtful; see the notes after them.", "values": {"largest_r_pm_per_V": 4.39, "largest_n3r_pm_per_V": 143, "largest_n3r_over_the_permittivity_along_the_field_pm_per_V": 11.3, "of_the_largest_r": {"light_polarised": "at θ = 55° from z and φ = −42° from x", "field": "at θ = 55° from z and φ = −41° from x", "electrons_part_pm_per_V": 4.43, "ions_part_pm_per_V": -0.04, "clamped_permittivity_along_the_field": 12.7, "vibrations_that_give_most": [{"frequency_cm-1": 132, "part_pm_per_V": -0.17, "kinetic_energy": "37% on Ge, 36% on Cd and 19% on P"}, {"frequency_cm-1": 215, "part_pm_per_V": 0.12, "kinetic_energy": "36% on P, 26% on Si, 20% on Ge and 18% on Cd"}, {"frequency_cm-1": 359, "part_pm_per_V": -0.11, "kinetic_energy": "74% on P and 23% on Ge"}]}, "r_pm_per_V": {"r41": -3.78, "r63": -3.77, "r51": 0.46, "r13": 0.41}, "electrons_parts_pm_per_V": {"r41": -3.81, "r63": -3.78, "r51": 0.53, "r13": 0.53}, "ions_parts_pm_per_V": {"r41": 0.03, "r63": 0.02, "r51": -0.07, "r13": -0.12}, "refractive_indices_for_light_polarised": {"across c": 3.2, "along c": 3.186}}, "structure": {"cell": {"a": 5.73, "c": 10.643}, "sites": [["Cd", "2a", 0, 0, 0], ["Cd", "2c", 0, 0.5, 0.25], ["Ge", "2b", 0, 0, 0.5], ["Si", "2d", 0, 0.5, 0.75], ["P", "8g", 0.2101, 0.256, 0.628]], "relaxed_in": "r²SCAN", "starting_structure": "a calculated one from the Open Quantum Materials Database"}, "ground_state": {"method": "r²SCAN", "program": "dft", "energy_above_hull_meV_per_atom": 0, "magnetic_order": "none"}, "notes_on_the_results": {"notes": ["The electrons' response keeps r²SCAN's own gap, which is about 1.6 eV on its k-mesh, though a mesh can miss the band edges. The cell is clamped, as above its acoustic resonances, so the part that a piezoelectric strain adds is left out.", "The product n³r is largest for about the same light and field as r.", "The ratio of n³r to the clamped permittivity along the field is largest for about the same light and field as r.", "The k-points, the basis and the real-space grids leave an error of up to about 23% of the largest entry of χ⁽²⁾ or of the Raman tensors. That is the program's own bound, whose part from the k-points was 2 to 25 times the true error in our tests."]}, "run_times": {"this_property": ["r²SCAN DFPT Raman tensors and χ⁽²⁾ with their ground state, 2 runs (8 atoms, 8×8×8 k-mesh for the field's response in a reduced basis): 9.2 min (4×4×4 k-mesh) and 9.4 min (6×6×6 k-mesh) on 16 vCPUs (AMD EPYC).", "r²SCAN DFPT Γ-point phonons, permittivity and Born charges with their ground state (8 atoms, 5×5×5 k-mesh, 6×6×6 k-mesh for the field's response in a reduced basis): 5.0 min on 16 vCPUs (AMD EPYC).", "Together these used 6.3 vCPU-hours."]}}